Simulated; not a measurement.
{"material": "Os(0001) on BaO-ended BaTiO₃(001) (cubic perovskite structure)", "family": "metal films on oxides and halides", "design": {"metal": "Os(0001)", "substrate": "BaTiO3(001):BaO"}, "interface": "Os(0001) on BaO-ended BaTiO₃(001) (cubic perovskite structure)", "metal_structure": "hcp", "model": "A clean film on a clean face, at 0 K. It is strained to a common cell with at least six of its atoms to a layer, and never to a smaller one or a multiple of that, even where the two lattices match, so it usually meets the face at many different sites. The work of adhesion is the work to part them, or twice the metal's surface energy if that is less. The contact angle follows from it by the Young–Dupré equation.", "method": "r²SCAN+rVV10 with PAW, in the DFT code. The learned potential PET-MAD searched for the face's reconstruction and the film's placing, and DFT relaxed the lowest that it found, with the ceramic's lower half held and the film's outer layers rigid. There is no dipole correction. Each material's crystal, the ceramic's surface energy and the metal's were calculated once beforehand, and aren't among this design's timed runs. The crystals are from the DFT code, and a surface energy whose method isn't given above is from the DFT code.", "check_against_measurements": {"summary": "The work of adhesion was compared with published wetting, mostly read at second hand (Harding 1970, Ogino 1973, Li 1992, Gladkikh 2015, and others). Nearly all is of liquid drops, whose works were divided by 0.78, the median ratio of the liquids' measured tensions to the calculated surface energies. On 46 pairs, changes were 0.73 J/m² off, against 0.84 for predicting none, but changes of substrate alone were no better than predicting none, and Fe, Co and Ni on silica came out about 1 J/m² too low. So the least change is supported only for a change of metal. A single contact angle, fitted to all pairs, does better, at 0.60. Pairs that reacted in the laboratory were left out, though some are allowed here, such as Ti on MgO. The angle was not scored, and the height and the barrier are unchecked. Three pairs that were found later, on Y₂O₃ and BaTiO₃, were missed by 0.4 to 0.6 J/m², and leave those figures nearly as they are. Only 16 of the listed crystals were compared, so the rest are unchecked, as are films of Sb, Bi and compounds.", "properties": {"work of adhesion": {"bar": "missed, with an error in a change of 0.73 J/m² where at most 0.45 was allowed, and 73% of signs right where 80% were needed", "least_change_taken_as_resolved": "0.8 J/m²"}}, "failed": {"a work of adhesion's change between two substrates": "an error in a change of 0.68 J/m², against a bar of 0.45 and 0.60 for predicting no change"}}, "warnings": ["There is no Hubbard U, and no spin unless the metal is a magnet, so electrons that pass to the oxide's cations are poorly described."], "work_of_adhesion_J_per_m2": 0.69, "work_to_part_J_per_m2": 0.69, "work_to_part_before_sides_relax_J_per_m2": 0.78, "work_to_part_by_PET_MAD_J_per_m2": 0.54, "given_back_as_sides_relax_J_per_m2": {"film": 0.0, "ceramic": 0.08}, "contact_angle_degrees": 144, "metal_surface_energy_J_per_m2": 3.64, "ceramic_surface_energy_mean_of_both_faces_J_per_m2": 1.28, "first_layer_above_highest_ceramic_atom_angstrom": 3.51, "first_layer_to_nearest_ceramic_atom": {"Os–Ba": {"least_angstrom": 3.58, "mean_angstrom": 3.86, "film_atoms": 12, "film_atoms_near_the_least": 7, "near_means_within_angstrom": 0.35}, "Os–O": {"least_angstrom": 3.57, "mean_angstrom": 3.89, "film_atoms": 12, "film_atoms_near_the_least": 6, "near_means_within_angstrom": 0.35}, "Os–Ti": {"least_angstrom": 5.42, "mean_angstrom": 5.64, "film_atoms": 12, "film_atoms_near_the_least": 8, "near_means_within_angstrom": 0.35}}, "in_the_top_angstrom_of_a_cell_of_the_bare_face": "1 O and 1 Ba", "area_angstrom2": 79.3, "film_principal_strains": [0.0314, -0.0076], "angle_as_laid_between_film_shortest_in_plane_bond_and_face_shortest_repeat_degrees": 14.0, "k_mesh": [5, 2, 1], "electron_barrier_with_HSE06_edges_eV": 2.48, "ceramic_HSE06_gap_on_its_mesh_eV": 3.24, "barrier_range_over_the_middle_atoms_eV": 0.17, "barrier_definition": "The bulk's HSE06 conduction edge, lined up on the electrostatic potential at the slab's middle atoms, less the slab's r²SCAN+rVV10 Fermi level. The range is the span of those atoms' line-ups. That span is between single sites of a thin, relaxed slab, and isn't the mean's error. In 173 test designs the innermost atoms alone moved the mean by at most about 0.25 eV.", "structure_relaxed_by_PET_MAD": {"cell_angstrom": [[3.982, 3.982, 0.0], [-7.965, 11.947, 0.0], [0.0, 0.0, 30.884]], "elements": ["Ba", "Ba", "Ba", "Ba", "Ba", "O", "O", "O", "O", "O", "Ti", "Ti", "Ti", "Ti", "Ti", "O", "O", "O", "O", "O", "O", "O", "O", "O", "O", "Ba", "Ba", "Ba", "Ba", "Ba", "O", "O", "O", "O", "O", "Ti", "Ti", "Ti", "Ti", "Ti", "O", "O", "O", "O", "O", "O", "O", "O", "O", "O", "Ba", "Ba", "Ba", "Ba", "Ba", "O", "O", "O", "O", "O", "Ti", "Ti", "Ti", "Ti", "Ti", "O", "O", "O", "O", "O", "O", "O", "O", "O", "O", "Os", "Os", "Os", "Os", "Os", "Os", "Os", "Os", "Os", "Os", "Os", "Os", "Os", "Os", "Os", "Os", "Os", "Os", "Os", "Os", "Os", "Os", "Os", "Os", "Os", "Os", "Os", "Os", "Os", "Os", "Os", "Os", "Os", "Os", "Os", "Os", "Os", "Os", "Os", "Os", "Os", "Os", "Os", "Os", "Os", "Os", "Os", "Os"], "positions_angstrom": [[-4.009, 7.947, 15.531], [-4.013, 11.929, 15.522], [-7.984, 11.915, 15.522], [-0.016, 3.957, 15.532], [-0.024, 7.942, 15.557], [-1.97, 5.994, 15.453], [-1.991, 9.949, 15.447], [-5.952, 9.974, 15.439], [2.0, 2.008, 15.438], [1.99, 5.975, 15.447], [-2.035, 5.934, 13.612], [-2.036, 9.908, 13.606], [-6.016, 9.912, 13.599], [-6.024, 13.9, 13.599], [1.94, 5.935, 13.607], [0.023, 9.964, 13.546], [-3.96, 9.962, 13.529], [-3.956, 13.951, 13.537], [0.02, 1.998, 13.537], [0.02, 5.982, 13.538], [-1.981, 7.982, 13.536], [-1.983, 11.965, 13.542], [-5.96, 11.97, 13.535], [1.998, 4.001, 13.532], [-1.981, 4.002, 13.547], [-3.988, 7.954, 11.509], [-3.989, 11.939, 11.508], [-0.008, -0.007, 11.507], [-0.009, 3.976, 11.508], [-0.006, 7.957, 11.509], [-1.988, 5.976, 11.449], [-1.984, 9.958, 11.447], [-5.969, 9.959, 11.444], [1.995, 1.995, 11.444], [1.994, 5.98, 11.446], [-1.991, 5.974, 9.522], [-1.991, 9.956, 9.522], [-5.974, 9.956, 9.522], [1.991, 1.991, 9.522], [1.991, 5.974, 9.522], [-3.982, 5.974, 9.522], [-3.982, 9.956, 9.522], [-3.982, 13.938, 9.522], [0.0, 1.991, 9.522], [0.0, 5.974, 9.522], [-1.991, 7.965, 9.522], [-1.991, 11.947, 9.522], [-5.974, 11.947, 9.522], [1.991, 3.982, 9.522], [-1.991, 3.982, 9.522], [-3.973, 7.974, 7.445], [-3.973, 11.956, 7.445], [-7.955, 11.956, 7.445], [0.009, 3.991, 7.445], [0.009, 7.974, 7.445], [-2.004, 5.961, 7.501], [-2.004, 9.943, 7.501], [-5.986, 9.943, 7.501], [-5.986, 13.925, 7.501], [1.979, 5.961, 7.501], [-1.915, 6.048, 5.63], [-1.915, 10.03, 5.63], [-5.898, 10.03, 5.63], [-5.898, 14.012, 5.63], [2.067, 6.048, 5.63], [-0.102, 9.892, 5.5], [-4.084, 9.892, 5.5], [-4.084, 13.875, 5.5], [-0.102, 1.928, 5.5], [-0.102, 5.91, 5.5], [-2.054, 7.863, 5.5], [-2.054, 11.845, 5.5], [-6.037, 11.845, 5.5], [1.928, 3.88, 5.5], [-2.054, 3.88, 5.5], [1.135, 15.697, 18.971], [-0.876, 13.694, 18.953], [1.782, 13.029, 18.947], [-0.229, 11.015, 18.971], [2.437, 10.373, 18.942], [5.086, 9.708, 18.95], [0.459, 8.393, 18.978], [3.088, 7.709, 18.971], [5.773, 7.067, 18.956], [3.776, 5.075, 18.969], [-1.548, 16.343, 18.963], [-3.547, 14.334, 18.965], [-0.422, 15.223, 21.046], [-2.405, 13.235, 21.056], [0.248, 12.575, 21.037], [2.233, 14.553, 21.059], [0.918, 9.92, 21.058], [3.567, 9.256, 21.037], [2.89, 11.9, 21.038], [1.568, 7.251, 21.059], [4.233, 6.599, 21.054], [6.215, 8.584, 21.044], [-3.076, 15.886, 21.052], [-1.084, 17.878, 21.05], [1.123, 15.672, 23.228], [-0.868, 13.681, 23.228], [1.786, 13.017, 23.228], [-0.205, 11.026, 23.228], [2.45, 10.362, 23.228], [5.105, 9.699, 23.228], [0.459, 8.371, 23.228], [3.114, 7.708, 23.228], [5.769, 7.044, 23.228], [3.778, 5.052, 23.228], [-1.532, 16.336, 23.228], [-3.524, 14.345, 23.228], [-0.426, 15.23, 25.384], [-2.417, 13.239, 25.384], [0.238, 12.575, 25.384], [2.229, 14.566, 25.384], [0.901, 9.92, 25.384], [3.556, 9.256, 25.384], [2.893, 11.911, 25.384], [1.565, 7.265, 25.384], [4.22, 6.601, 25.384], [6.211, 8.592, 25.384], [-3.081, 15.894, 25.384], [-1.09, 17.885, 25.384]]}, "structure_relaxed_by_DFT": {"cell_angstrom": [[3.982, 3.982, 0.0], [-7.965, 11.947, 0.0], [0.0, 0.0, 30.884]], "elements": ["Ba", "Ba", "Ba", "Ba", "Ba", "O", "O", "O", "O", "O", "Ti", "Ti", "Ti", "Ti", "Ti", "O", "O", "O", "O", "O", "O", "O", "O", "O", "O", "Ba", "Ba", "Ba", "Ba", "Ba", "O", "O", "O", "O", "O", "Ti", "Ti", "Ti", "Ti", "Ti", "O", "O", "O", "O", "O", "O", "O", "O", "O", "O", "Ba", "Ba", "Ba", "Ba", "Ba", "O", "O", "O", "O", "O", "Ti", "Ti", "Ti", "Ti", "Ti", "O", "O", "O", "O", "O", "O", "O", "O", "O", "O", "Os", "Os", "Os", "Os", "Os", "Os", "Os", "Os", "Os", "Os", "Os", "Os", "Os", "Os", "Os", "Os", "Os", "Os", "Os", "Os", "Os", "Os", "Os", "Os", "Os", "Os", "Os", "Os", "Os", "Os", "Os", "Os", "Os", "Os", "Os", "Os", "Os", "Os", "Os", "Os", "Os", "Os", "Os", "Os", "Os", "Os", "Os", "Os"], "positions_angstrom": [[-3.994, 7.945, 15.463], [-3.993, 11.932, 15.462], [-7.981, 11.937, 15.462], [-0.019, 3.97, 15.463], [-0.01, 7.954, 15.466], [-1.968, 5.995, 15.426], [-1.992, 9.944, 15.424], [-5.957, 9.964, 15.426], [1.998, 2.009, 15.426], [1.98, 5.973, 15.423], [-2.017, 5.947, 13.571], [-2.02, 9.922, 13.572], [-6.0, 9.926, 13.575], [-6.004, 13.912, 13.575], [1.958, 5.944, 13.572], [0.017, 9.964, 13.518], [-3.968, 9.959, 13.51], [-3.964, 13.95, 13.518], [0.012, 1.996, 13.517], [0.014, 5.983, 13.504], [-1.982, 7.979, 13.505], [-1.986, 11.96, 13.518], [-5.962, 11.965, 13.518], [1.994, 3.997, 13.509], [-1.983, 3.999, 13.517], [-3.988, 7.96, 11.493], [-3.987, 11.943, 11.494], [-0.004, -0.004, 11.494], [-0.005, 3.977, 11.493], [-0.003, 7.961, 11.493], [-1.99, 5.975, 11.442], [-1.988, 9.959, 11.441], [-5.971, 9.958, 11.442], [1.994, 1.993, 11.442], [1.994, 5.977, 11.441], [-1.991, 5.974, 9.522], [-1.991, 9.956, 9.522], [-5.974, 9.956, 9.522], [1.991, 1.991, 9.522], [1.991, 5.974, 9.522], [-3.982, 5.974, 9.522], [-3.982, 9.956, 9.522], [-3.982, 13.938, 9.522], [0.0, 1.991, 9.522], [0.0, 5.974, 9.522], [-1.991, 7.965, 9.522], [-1.991, 11.947, 9.522], [-5.974, 11.947, 9.522], [1.991, 3.982, 9.522], [-1.991, 3.982, 9.522], [-3.973, 7.974, 7.445], [-3.973, 11.956, 7.445], [-7.955, 11.956, 7.445], [0.009, 3.991, 7.445], [0.009, 7.974, 7.445], [-2.004, 5.961, 7.501], [-2.004, 9.943, 7.501], [-5.986, 9.943, 7.501], [-5.986, 13.925, 7.501], [1.979, 5.961, 7.501], [-1.915, 6.048, 5.63], [-1.915, 10.03, 5.63], [-5.898, 10.03, 5.63], [-5.898, 14.012, 5.63], [2.067, 6.048, 5.63], [-0.102, 9.892, 5.5], [-4.084, 9.892, 5.5], [-4.084, 13.875, 5.5], [-0.102, 1.928, 5.5], [-0.102, 5.91, 5.5], [-2.054, 7.863, 5.5], [-2.054, 11.845, 5.5], [-6.037, 11.845, 5.5], [1.928, 3.88, 5.5], [-2.054, 3.88, 5.5], [1.117, 15.68, 18.988], [-0.885, 13.677, 18.97], [1.792, 13.033, 18.962], [-0.227, 11.018, 18.987], [2.426, 10.346, 18.954], [5.112, 9.711, 18.963], [0.458, 8.382, 18.988], [3.096, 7.696, 18.986], [5.757, 7.037, 18.97], [3.776, 5.057, 18.986], [-1.542, 16.336, 18.982], [-3.534, 14.343, 18.983], [-0.427, 15.22, 21.049], [-2.414, 13.231, 21.053], [0.241, 12.57, 21.04], [2.228, 14.554, 21.055], [0.905, 9.913, 21.054], [3.559, 9.251, 21.036], [2.888, 11.899, 21.038], [1.564, 7.254, 21.056], [4.223, 6.595, 21.055], [6.21, 8.582, 21.043], [-3.081, 15.884, 21.054], [-1.088, 17.876, 21.048], [1.114, 15.671, 23.183], [-0.877, 13.68, 23.183], [1.778, 13.016, 23.183], [-0.213, 11.024, 23.183], [2.442, 10.361, 23.183], [5.097, 9.697, 23.183], [0.451, 8.37, 23.183], [3.106, 7.706, 23.183], [5.76, 7.042, 23.183], [3.769, 5.051, 23.183], [-1.541, 16.334, 23.183], [-3.532, 14.343, 23.183], [-0.434, 15.228, 25.339], [-2.426, 13.237, 25.339], [0.229, 12.573, 25.339], [2.22, 14.564, 25.339], [0.893, 9.918, 25.339], [3.548, 9.255, 25.339], [2.884, 11.91, 25.339], [1.557, 7.263, 25.339], [4.212, 6.6, 25.339], [6.203, 8.591, 25.339], [-3.089, 15.892, 25.339], [-1.098, 17.883, 25.339]]}, "run_times": ["search of a film's placings with PET-MAD (123 atoms): 125 s on 16 vCPUs (AMD EPYC).", "r²SCAN+rVV10 relaxation of a slab, 5 runs (48 to 123 atoms): 37 to 256 s each on 16 vCPUs (AMD EPYC, Intel Xeon).", "r²SCAN+rVV10 relaxation of a joined cell (123 atoms): 309 s on 16 vCPUs (Intel Xeon).", "r²SCAN+rVV10 relaxation of a bare slab, 2 runs (75 atoms): 80 to 181 s each on 16 vCPUs (AMD EPYC).", "r²SCAN+rVV10 relaxation of a bare film in the DFT code, 2 runs (48 atoms): 86 to 96 s each on 16 vCPUs (AMD EPYC).", "r²SCAN+rVV10 single point of a crystal (5 atoms): 4 s on 16 vCPUs (Intel Xeon).", "HSE06 single point of a crystal (5 atoms): 20 s on 16 vCPUs (Intel Xeon).", "r²SCAN+rVV10 single point of a joined cell (123 atoms): 95 s on 16 vCPUs (AMD EPYC)."]}